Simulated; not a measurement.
{"formula": "CeYO2Te", "space_group": "I4mm", "property": "orbital make-up of the electronic states", "method": {"name": "r²SCAN, with Löwdin's projections of the states", "program": "our DFT code", "known_error": "In our tests on 61 crystals, our DFT code and VASP agreed within 0.05 eV on a centre and 1 point on a share nine times in ten, but another choice of orbitals often changes a share by 10 to 60% of itself, and typically moves a centre by 0.1 eV, or by 0.3 for an early metal's d and 0.7 for a metal's p."}, "notes": ["Our DFT code projects the states on free atoms' orbitals, made orthogonal by Löwdin's method, and our own script averages over energy, so counts and shares are approximate.", "A shell's centre is the mean energy of the middle 80% of its filled states, over all its element's atoms, and its marks are the means around their 10% and 90% points. Its count includes its share of the bonds, so a formally empty shell has one too.", "What a shell has below the lowest energy that is counted, as in the 2s bands of N, O and F, is left out, so its count can be short.", "Energies are from the valence-band top, and states are counted down to −12 eV, or −17 for Te 5s. A shell may have gaps between its marks, so its centre is a mean and needn't be a level. Weight in a distant band can pull a mark far out, and the centre too.", "The shares of the highest filled and the lowest empty state are means over any states that are degenerate with them. Those within 0.3 eV can differ, since a flatter band nearby can outweigh that state.", "The rest of the states lies in shells that aren't named, such as most elements' outer s, or in no orbital, as between the atoms. Most metals' empty p shells aren't projected on, so their neighbours' counts and shares take in part of that weight.", "The d shells of Ce and Y are wide enough to take in part of the neighbours' states, so their weight in the filled states can be too high.", "These states are calculated without spin–orbit coupling, which would split Ce 4f and Te 5p.", "The remaining notes are on the crystal's structure and ground state.", "r²SCAN leaves the 4f electron of trivalent Ce at the Fermi level, which can make an insulator a metal. A partly filled 4f shell has several states in r²SCAN, and a calculation can end in one that is up to 0.1 eV per atom above the lowest.", "Beside the open 4f shell of trivalent Ce, Eu or Yb, the gap in r²SCAN usually opens at the 4f levels, and was 4 to 8 times too narrow in our tests on five oxides.", "r²SCAN can choose the wrong magnetic order, or give one to a crystal that really has none."], "caution": "The crystal's structure or ground state is in some doubt; see the notes after the results.", "values": {"filled_shells": {"Ce 5d": {"electrons_per_atom": 1.4, "centre_eV": -4.95, "lower_mark_eV": -7.6, "upper_mark_eV": -2.5}, "Ce 4f": {"electrons_per_atom": 1.2, "centre_eV": -0.56, "lower_mark_eV": -4.3, "upper_mark_eV": 0.0}, "Y 4d": {"electrons_per_atom": 1.3, "centre_eV": -4.96, "lower_mark_eV": -7.3, "upper_mark_eV": -2.6}, "O 2p": {"electrons_per_atom": 4.8, "centre_eV": -5.02, "lower_mark_eV": -5.9, "upper_mark_eV": -3.8}, "Te 5s": {"electrons_per_atom": 1.7, "centre_eV": -11.48, "lower_mark_eV": -11.8, "upper_mark_eV": -10.5}, "Te 5p": {"electrons_per_atom": 4.7, "centre_eV": -2.96, "lower_mark_eV": -4.6, "upper_mark_eV": -1.7}}, "shares_within_0.3_eV_of_the_valence_band_top_percent": {"Ce 4f": 94, "Ce 5d": 2, "Y 4d": 1, "O 2p": 1, "Te 5p": 1, "the rest": 1}, "shares_within_0.3_eV_of_the_conduction_band_bottom_percent": {"Ce 4f": 71, "Ce 5d": 13, "Y 4d": 8, "O 2p": 1, "the rest": 6}, "shares_of_the_highest_filled_state_percent": {"Ce 4f": 92, "Te 5p": 3, "O 2p": 2, "Ce 5d": 2, "Y 4d": 1, "the rest": 1}, "shares_of_the_lowest_empty_state_percent": {"Ce 4f": 77, "Ce 5d": 16, "Y 4d": 3, "the rest": 4}, "other_spins_edge_below_the_valence_band_top_eV": 1.24, "other_spins_edge_above_the_conduction_band_bottom_eV": 0.29, "top_and_bottom_have_opposite_spins": false}, "structure": {"cell": {"a": 3.999, "c": 12.736}, "sites": [["Ce", "2a", 0, 0, 0], ["Y", "2a", 0, 0, 0.3217], ["O", "4b", 0, 0.5, 0.4039], ["Te", "2a", 0, 0, 0.6622]], "relaxed_in": "r²SCAN", "starting_structure": "a calculated one from the Alexandria database"}, "ground_state": {"method": "r²SCAN", "program": "our DFT code", "energy_above_hull_meV_per_atom": 13, "magnetic_order": "ferromagnetic", "kind_of_order_is_decided_in_this_method": false}, "notes_on_the_results": {"notes": ["The remaining notes are on the crystal's structure and ground state.", "The magnetic order is undecided, since an order that lay near or below parallel spins in rougher runs has no final run on this structure.", "A distortion to a lower symmetry strains the crystal by up to 0.2% and shifts atoms by up to 0.03 Å, which is averaged out in the structure that is given."]}, "run_times": {"this_property": ["Our DFT code, r²SCAN single point with density of states (10 atoms, 256 k-points, 1,800-point k-mesh for the density of states, spin-polarised): 5.6 min on 16 vCPUs (Intel Xeon)."]}}